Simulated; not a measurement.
{"what": "Modifying a surface, as before an etch: added Cl, on bare Mo(110)", "coverage": "9 Cl atoms in the cell, which is 10.7 per nm², or 3/4 for each (1×1) cell of the unreconstructed face", "series": "The coverage changes, through 1, 3, 4, 6, 9 and 12 in the cell.", "method": "Plane-wave PAW DFT in our DFT code, with a smooth cutoff centred on 570 eV, a shifted 4×4 mesh, a dipole correction, and Gaussian smearing of 0.2 eV, extrapolated to zero. Slabs and gases were relaxed in r²SCAN+rVV10. RPBE and rev-vdW-DF2 are single points on the r²SCAN+rVV10 structures and lattice, and of those only rev-vdW-DF2 has dispersion. The cell keeps the untreated lattice, so a modified layer can be strained. Energies have no zero-point, thermal or spin–orbit terms, and none is a barrier. Each slab's energy had a search for lower electronic states, spin-polarised ones included. Each gas is the lowest of a few shapes, in each functional's own lowest spin, which needn't be the measured ground state.", "starting_surface": "Mo₆₀, over 83.9 Å². The slab was cut from the bulk crystal, with 5 atomic layers. The lowest 2 are held at the bulk's places.", "search": "Basin hopping with short anneals, on the learned potentials PET-MAD-XS and PET-MAD-S (1.6), which have no spin, tried 12,097 structures, with the added atoms on the surface, in its bonds and beneath it. The lowest structures at a lower coverage (repeated at other sites), at a neighbouring coverage (after a further search) and with other added elements were also tried here, first on a learned potential. The surface's own atoms could move, but none was added or lost. A structure didn't count if a molecule had come off, if two like added atoms had bonded, if one lay among the held atoms, or if it stood over 6 Å above the starting top. DFT calculated 16 of them and relaxed 3, with PET-MAD-S choosing the optimiser's steps. DFT ranked them without spin, apart from the few that had a search for lower states. The lowest in this cell needn't be the real surface's form, nor one that it can reach.", "known_errors": "This kind's check against measurements passed for structures, and missed for energies and levels. In r²SCAN+rVV10, 25 bond lengths of adatoms on metals, Si and Ge were off by a mean 1.3% (0.03 Å), and the commonest site was right in all 30 layers, though for I on Ni(100) the lowest structure was a rebuilt one, and not the measured overlayer. It overbound H, O, Cl and I on metals by a mean 12% of the bond to the free atom (0.41 eV in 14 cases, against a mark of 8%), and by 28% in the four with a halogen. On those 14, rev-vdW-DF2 erred by 12% and RPBE by 5%. They take the lowest calculated coverage, which can be below the measured one. In r²SCAN+rVV10, eight changes of a work function, ionisation energy or electron affinity were off by a mean 38% (0.51 eV, against a mark of 25%), and 11 of 12 measured signs were right. The largest error was 87% (2.6 eV), for O on diamond, where the search found a rebuilt layer that the real surface needn't have. Against nine measured enthalpies of reactions among main-group gases, the bare electronic energies were off by a mean 2% (0.16 eV) in r²SCAN+rVV10, 8% in RPBE, 5% in rev-vdW-DF2 and 2% in HSE06. Against four of tungsten's fluorides, which also lack spin–orbit coupling, r²SCAN+rVV10 overbound by a mean 7% (0.9 eV). Removal energies haven't been checked against measurements, and aren't etch rates. They can jump by several eV between coverages, with how well the hole heals. Of about 1,600 whose remaining atoms another calculation also reached, a fifth were over 10% lower with the rest in its lowest known form. RPBE's removal energies can be far below the others'. In one test each on Si, TiN and HfO₂, relaxing the slabs in RPBE at its own volume raised them by 1, 5 and 19% (up to 0.65 eV), which closed under a fifth of that difference. A second search, twice as hard and from another seed, ended over 0.05 eV a cell above or below the first in 3 of 78 plain overlayers, and in 33 of 76 rebuilt layers. Those 33 differed by a median 3% of the mean reaction energy (0.04 eV), and four by over 10%. On the same structures and one k-point, VASP differed from our DFT code by a mean 0.7% in both 173 reaction energies (0.01 eV) and 100 removal energies (0.03 eV). We relaxed two coverages of F on this face again in r²SCAN+rVV10, on a slab with two more free layers. That moved their mean energies from F₂ by under 1%, and their changes of the work function by at most 0.07 eV (3%).", "lowest_structure_in_r²SCAN+rVV10": "The added atoms lie on the surface, and break none of its back bonds.", "reaction_energies_eV (negative is downhill)": [{"reaction": "1/2 Cl₂(g) → Cl(surface)", "mean_from_the_starting_surface": {"r²SCAN+rVV10": -2.72, "RPBE": -1.93, "rev-vdW-DF2": -2.5}, "methods_on_its_sign": "they agree", "mean_from_6_to_9_in_the_cell": {"r²SCAN+rVV10": -1.89, "RPBE": -1.03, "rev-vdW-DF2": -1.73}}, {"reaction": "Cl(g) → Cl(surface)", "mean_from_the_starting_surface": {"r²SCAN+rVV10": -4.03, "RPBE": -3.22, "rev-vdW-DF2": -3.92}, "methods_on_its_sign": "they agree"}, {"reaction": "HCl(g) → Cl(surface) + 1/2 H₂(g)", "mean_from_the_starting_surface": {"r²SCAN+rVV10": -1.76, "RPBE": -1.02, "rev-vdW-DF2": -1.64}, "methods_on_its_sign": "they agree"}], "taking_off_an_atom": {"about": "The energy to take one atom of the surface into the gas, alone or with ligands from within 5 Å. PET-MAD-S ranked up to 12 unlike atoms that have enough within that reach, mostly with only their own and the nearest others, and DFT relaxed what the easiest of those left behind. That had no further search, so each value is an upper bound on its reaction's energy in this cell. A lone atom was taken from a modified site. Bonds and moves are net changes, since a like atom can drop into the hole. Only these products were tried.", "from_this_surface": [{"leaves_as": "MoCl(g)", "its_unpaired_electrons_in_r²SCAN+rVV10": 5, "energy_eV": {"r²SCAN+rVV10": 4.86, "RPBE": 3.81, "rev-vdW-DF2": 5.63}, "methods_on_the_sign": "they agree", "bonds_cut": {"Mo–Mo": 6, "Mo–Cl": 3}, "net_bonds_gained_by_the_rest": {"Mo–Cl": 6}, "its_ligands": "It had 1 of its 1 ligand, but by the net change it left 1 of those behind, and took 1 from other atoms.", "atoms_tried": 3, "largest_move_of_the_rest_Å": 1.74}, {"leaves_as": "MoCl₄(g)", "its_unpaired_electrons_in_r²SCAN+rVV10": 2, "energy_eV": {"r²SCAN+rVV10": 4.86, "RPBE": 1.63, "rev-vdW-DF2": 4.85}, "methods_on_the_sign": "they agree", "bonds_cut": {"Mo–Mo": 6, "Mo–Cl": 5}, "net_bonds_gained_by_the_rest": {"Mo–Cl": -1}, "its_ligands": "It had 1 of its 4 ligands, and took 3 from other atoms.", "atoms_tried": 3, "largest_move_of_the_rest_Å": 2.42}, {"leaves_as": "MoCl₅(g)", "its_unpaired_electrons_in_r²SCAN+rVV10": 1, "energy_eV": {"r²SCAN+rVV10": 7.59, "RPBE": 3.73, "rev-vdW-DF2": 7.11}, "methods_on_the_sign": "they agree", "bonds_cut": {"Mo–Mo": 6, "Mo–Cl": 8}, "its_ligands": "It had 1 of its 5 ligands, and took 4 from other atoms.", "atoms_tried": 3, "largest_move_of_the_rest_Å": 1.4, "with_the_rest_in_its_lowest_known_form": {"about": "Another calculation reached a lower structure of the remaining atoms, by taking Mo off the surface with added Cl (4 in the cell). Getting there from this one may take several hops, which weren't calculated.", "energy_eV": {"r²SCAN+rVV10": 6.79, "RPBE": 2.99, "rev-vdW-DF2": 6.37}}}], "from_the_starting_surface": [{"leaves_as": "Mo(g)", "its_unpaired_electrons_in_r²SCAN+rVV10": 6, "energy_eV": {"r²SCAN+rVV10": 7.62, "RPBE": 7.07, "rev-vdW-DF2": 8.24}, "methods_on_the_sign": "they agree", "bonds_cut": {"Mo–Mo": 6}, "atoms_tried": 1, "largest_move_of_the_rest_Å": 0.08}]}, "the_modified_layer": {"about": "All in r²SCAN+rVV10, as means over each group. For the surface's own atoms, two numbers are the values before and after the modification. Bonds are judged by distance. A back bond joins two of the starting surface's atoms, other than H and terminal groups, and counts as broken once it's 25% longer or another atom has gone into it. ICOHP (more negative for a stronger covalent bond, and not a bond energy) and the bond order ICOBI come from our DFT code's own, still provisional projection, and compare only between bonds of the same elements. Bader's charges are left out where their basins are in doubt. Löwdin's depend on the projection, and show only trends.", "added_atoms": [{"atoms": "6 Cl, bonded to 3 Mo", "height_over_those_Å": 1.85, "Bader_charge_e": -0.54, "Löwdin_charge_e": -0.12, "Cl–Mo": {"length_Å": 2.483, "range_Å": [2.41, 2.52], "ICOHP_eV": -2.29, "ICOBI": 0.32}}, {"atoms": "3 Cl, bonded to 1 Mo", "height_over_those_Å": 2.37, "Bader_charge_e": -0.57, "Löwdin_charge_e": -0.38, "Cl–Mo": {"length_Å": 2.367, "ICOHP_eV": -3.71, "ICOBI": 0.59}}], "lowest_and_highest_added_atom_over_the_starting_top_Å": [1.87, 2.44], "mean_distance_to_the_nearest_like_added_atom_Å": {"Cl": 2.98}, "the_surface's_atoms": [{"atoms": "3 Mo, bonded to 1 Cl of the added atoms", "rise_Å": 0.08, "Bader_charge_e": [-0.07, 0.36], "change_of_Löwdin_charge_e": 0.19, "back_bonds_an_atom": {"before": 6.0, "kept": 6.0}, "kept_back_bonds": {"to": "Mo", "length_Å": [2.695, 2.715], "ICOHP_eV": [-2.27, -2.1], "ICOBI": [0.627, 0.559]}}, {"atoms": "9 Mo, bonded to 2 Cl of the added atoms", "rise_Å": 0.04, "Bader_charge_e": [-0.07, 0.37], "change_of_Löwdin_charge_e": 0.2, "back_bonds_an_atom": {"before": 6.0, "kept": 6.0}, "kept_back_bonds": {"to": "Mo", "length_Å": [2.695, 2.712], "ICOHP_eV": [-2.27, -2.05], "ICOBI": [0.627, 0.541]}}], "broken_back_bonds_in_the_cell": 0}, "levels_eV": {"work_function_before_and_after": {"r²SCAN+rVV10": [4.66, 5.34], "RPBE": [4.38, 5.07], "rev-vdW-DF2": [4.78, 5.37]}, "its_change": {"r²SCAN+rVV10": 0.68, "RPBE": 0.68, "rev-vdW-DF2": 0.6}}, "other_structures": {"others_that_r²SCAN+rVV10_relaxed_to_within_0.01_to_0.2_eV_a_cell": 0, "some_with_other_sites_or_bonds (which needn't be the next lowest)": [{"r²SCAN+rVV10_energy_above_this_one_eV_a_cell": 1.65, "added_atoms": "7 Cl bonded to 3 Mo; 1 Cl bonded to 1 Mo; 1 Cl bonded to 2 Mo. Broken bonds of the surface's own: 6. New ones: 4."}]}, "structure": {"about": "Relaxed in r²SCAN+rVV10, in Cartesian Å, and without its 36 deepest atoms.", "cell": [[10.428, 0.0, 0.0], [-3.792, 8.044, 0.0], [0.0, 0.0, 28.0]], "added": ["Cl 0.00 7.37 13.25", "Cl 9.48 2.01 13.25", "Cl 4.74 4.69 13.25", "Cl 8.22 4.67 12.72", "Cl 3.48 7.36 12.72", "Cl 2.54 1.99 12.72", "Cl 5.98 2.05 12.67", "Cl 1.24 4.73 12.67", "Cl 6.93 7.42 12.67"], "others": ["Mo -0.96 2.03 10.88", "Mo -0.01 7.39 10.88", "Mo 4.73 4.71 10.88", "Mo 7.13 3.37 10.87", "Mo 2.39 6.05 10.87", "Mo -0.50 4.69 10.87", "Mo 5.19 7.37 10.87", "Mo 1.44 0.69 10.87", "Mo 4.24 2.01 10.86", "Mo 6.64 0.66 10.81", "Mo -2.84 6.02 10.81", "Mo 1.90 3.34 10.81", "Mo 8.05 1.34 8.69", "Mo -1.43 6.70 8.69", "Mo 6.17 5.37 8.69", "Mo 3.31 4.02 8.69", "Mo 5.22 0.01 8.69", "Mo 0.48 2.69 8.69", "Mo 0.95 5.37 8.66", "Mo 5.69 2.69 8.66", "Mo 0.00 0.01 8.66", "Mo 3.79 6.70 8.64", "Mo -1.89 4.02 8.64", "Mo 2.85 1.33 8.64"]}, "run_times": ["r²SCAN+rVV10 relaxation of the starting surface in our DFT code, with other functionals' single points (60 atoms): 2,404 s on 16 vCPUs (AMD EPYC).", "r²SCAN+rVV10 relaxations of a gas in our DFT code, with other functionals' single points, 8 runs (1 to 6 atoms): 29 to 989 s each on 8 vCPUs (AMD EPYC, Intel Xeon).", "relaxations with the treatment undone, on the learned potential PET-MAD-S (1.6): 31 s on 32 vCPUs (AMD EPYC 9755).", "r²SCAN+rVV10 relaxations of the surfaces that products leave behind, in our DFT code, with other functionals' single points, 3 runs (59 to 67 atoms): 1,392 to 3,264 s each on 32 vCPUs (AMD EPYC, AMD EPYC 9755, Intel Xeon).", "basin hopping on the learned potentials PET-MAD-XS and PET-MAD-S (1.6), 3 runs (69 atoms): 769 to 1,495 s each on 16 vCPUs (AMD EPYC, Intel Xeon).", "r²SCAN+rVV10 relaxations of a coverage's candidates in our DFT code, with other functionals' single points (69 atoms): 3,667 s on 32 vCPUs (AMD EPYC).", "relaxations with a learned potential, and not DFT, 2 runs (69 atoms): 1 to 3 s each on one shared H100."]}